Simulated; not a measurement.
{"formula": "MgFeGa4O8", "space_group": "Cm", "property": "a calculation that gave no result", "of": {"calculation": "magnetocrystalline anisotropy", "settings": {"functional": "r2SCAN", "self-consistent": false}}, "method": {"name": "magnetocrystalline anisotropy, for the crystal as relaxed in r²SCAN+U (U = 2.5 eV on Fe)", "program": "dft"}, "notes": ["The remaining notes are on the crystal's structure and ground state.", "In our tests on oxides, the gap in r²SCAN with a U missed measured ones by 0.5 eV on average, and was about as often too wide as too narrow.", "r²SCAN+U can choose the wrong magnetic order, or give one to a crystal that really has none.", "With a U, an order of the d orbitals can distort a crystal far more than it really does."], "structure": {"cell": {"a": 10.239, "b": 5.908, "c": 5.887, "beta": 124.94}, "sites": [["Mg", "2a", 0, 0, 0], ["Fe", "2a", 0.377, 0, 0.1314], ["Ga", "2a", 0.3757, 0, 0.6394], ["Ga", "2a", 0.7585, 0, 0.2763], ["Ga", "4b", 0.1313, 0.2439, 0.6383], ["O", "2a", 0.1277, 0, 0.8536], ["O", "2a", 0.1382, 0, 0.4096], ["O", "2a", 0.6228, 0, 0.8728], ["O", "2a", 0.6301, 0, 0.4102], ["O", "4b", 0.3627, 0.2349, 0.8576], ["O", "4b", 0.3898, 0.2407, 0.407]], "relaxed_in": "r²SCAN+U (U = 2.5 eV on Fe)", "starting_structure": "a calculated one from the Alexandria database"}, "ground_state": {"method": "r²SCAN+U", "program": "dft", "energy_above_hull_meV_per_atom": 46, "magnetic_order": "antiferromagnetic"}, "notes_on_the_results": {"notes": ["The anisotropy is not settled, since r²SCAN loses the gap that the crystal has in its ground state; and since the spins' response to spin–orbit coupling comes out unstable in second variation. The finest k-mesh has 192 points, with a smearing of 0.1 eV. An unstable response may be the method's fault, or the calculated collinear order may be no minimum.", "The remaining notes are on the crystal's structure and ground state.", "The crystal's structure is within 0.1 Å of space group R3m.", "The crystal's relaxation began in space group R3m with 14 atoms in the primitive cell, and didn't keep that symmetry."]}, "run_times": {"this_calculation": ["r²SCAN single point with force-theorem magnetic anisotropy, stopped by an error, 3 runs (28 atoms, 64 k-points, spin-polarised): 1.8 to 3.7 min each on 16 vCPUs (AMD EPYC), summing to 7.2 min.", "r²SCAN single point, 2 runs (28 atoms, spin-polarised): 55 s (64 k-points) and 2.9 min (192 k-points) on 16 vCPUs (AMD EPYC).", "pymatgen, Ewald sums of magnetic dipoles: 1 s on 4 vCPUs (AMD EPYC).", "Together these used 2.9 vCPU-hours."]}}